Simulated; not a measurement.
{"formula": "Li3CeTh2Te6", "space_group": "C2/m", "property": "orbital make-up of the electronic states", "method": {"name": "r²SCAN+rVV10, with Löwdin's projections of the states", "program": "our DFT code", "known_error": "In our tests on 61 crystals, our DFT code and VASP agreed within 0.05 eV on a centre and 1 point on a share nine times in ten, but another choice of orbitals often changes a share by 10 to 60% of itself, and typically moves a centre by 0.1 eV, or by 0.3 for an early metal's d and 0.7 for a metal's p."}, "notes": ["Our DFT code projects the states on free atoms' orbitals, made orthogonal by Löwdin's method, and our own script averages over energy, so counts and shares are approximate.", "A shell's centre is the mean energy of the middle 80% of its filled states, over all its element's atoms, and its marks are the means around their 10% and 90% points. Its count includes its share of the bonds, so a formally empty shell has one too.", "Energies are from the Fermi level, and states are counted down to −12 eV, or −17 for Ce 5d, Th 6d, Te 5s and Te 5p. A shell may have gaps between its marks, so its centre is a mean and needn't be a level. Weight in a distant band can pull a mark far out, and the centre too.", "Densities of states are of both spins, and are converged to about 5%, except beside narrow peaks and in dips. Those at the Fermi level are averaged over about 0.1 eV, so beside a steep edge they take in its tail.", "The rest of the states lies in shells that aren't named, such as most elements' outer s, or in no orbital, as between the atoms. Most metals' empty p shells aren't projected on, so their neighbours' counts and shares take in part of that weight.", "The d shells of Ce and Th are wide enough to take in part of the neighbours' states, so their weight in the filled states and at the Fermi level can be too high.", "The f shell of Th is empty in the free atom, so its count is mixed in from other states, and its weight in the filled states and at the Fermi level depends much on the projection.", "The remaining notes are on the crystal's structure and ground state.", "r²SCAN leaves the 4f electron of trivalent Ce at the Fermi level, which can make an insulator a metal. A partly filled 4f shell has several states in r²SCAN, and a calculation can end in one that is up to 0.1 eV per atom above the lowest.", "r²SCAN+rVV10 can give a metal moments that are too large, or that the real one lacks, and can choose the wrong order."], "caution": "The crystal's structure or ground state is in some doubt; see the notes after the results.", "structure": {"cell": {"a": 7.543, "b": 13.119, "c": 7.612, "beta": 109.41}, "sites": [["Li", "2a", 0, 0, 0], ["Li", "4g", 0, 0.3336, 0], ["Ce", "2d", 0, 0.5, 0.5], ["Th", "4h", 0, 0.166, 0.5], ["Te", "4i", 0.2524, 0, 0.77], ["Te", "8j", 0.2421, 0.1692, 0.2321]], "relaxed_in": "r²SCAN+rVV10", "starting_structure": "a calculated one from the Alexandria database"}, "values": {"filled_shells": {"Ce 5d": {"electrons_per_atom": 2.0, "centre_eV": null, "lower_mark_eV": null, "upper_mark_eV": -0.2}, "Ce 4f": {"electrons_per_atom": 1.3, "centre_eV": -0.73, "lower_mark_eV": -2.0, "upper_mark_eV": -0.2}, "Th 6d": {"electrons_per_atom": 2.7, "centre_eV": null, "lower_mark_eV": null, "upper_mark_eV": -0.2}, "Th 5f": {"electrons_per_atom": 0.5, "centre_eV": -2.66, "lower_mark_eV": -5.0, "upper_mark_eV": -0.6}, "Te 5s": {"electrons_per_atom": 1.7, "centre_eV": -11.85, "lower_mark_eV": -12.2, "upper_mark_eV": -10.8}, "Te 5p": {"electrons_per_atom": 4.6, "centre_eV": -3.5, "lower_mark_eV": -4.8, "upper_mark_eV": -2.4}}, "states_at_the_fermi_level_per_eV_per_atom": 0.67, "mean_states_per_eV_per_atom_in_ranges_from_the_fermi_level": {"−1.5 to 0 eV": 0.17, "−0.3 to 0 eV": 0.39, "0 to 0.3 eV": 1.03, "0 to 1.5 eV": 2.04}, "shares_at_the_fermi_level_percent": {"Th 6d": 38, "Ce 4f": 26, "Ce 5d": 13, "Th 5f": 9, "Te 5p": 8, "the rest": 5}, "states_at_the_fermi_level_per_eV_per_atom_of_its_element": {"Ce 5d": 1.06, "Ce 4f": 2.08, "Th 6d": 1.54, "Th 5f": 0.36, "Te 5s": 0.005, "Te 5p": 0.11}}, "ground_state": {"method": "r²SCAN+rVV10", "program": "our DFT code", "energy_above_hull_meV_per_atom": 63, "magnetic_order": "antiferromagnetic", "kind_of_order_is_decided_in_this_method": false}, "notes_on_the_results": {"notes": ["Part of Ce 5d lies far down, among the s bands, which pull its lower mark down to −9.3 eV, and can pull its centre too, which comes out at −3.40 eV, so neither is given as a value.", "Part of Th 6d lies far down, among the s bands, which pull its lower mark down to −9.4 eV, and can pull its centre too, which comes out at −3.60 eV, so neither is given as a value.", "Within 1.5 eV of the Fermi level the density of states, per eV and atom and averaged over about 0.1 eV, is highest (5.01) at +1.35 eV. Unaveraged, it is under 0.002, as in a gap or a very light band, from about −1.98 to −0.78 eV.", "These states are calculated without spin–orbit coupling, which would split Ce 4f, Te 5p, Th 5f and Th 6d.", "The remaining notes are on the crystal's structure and ground state.", "The magnetic order is undecided, since the states that were compared may fill their orbitals differently."]}, "run_times": {"this_property": ["Our DFT code, r²SCAN+rVV10 single point with density of states, 2 runs (24 atoms, 405-point k-mesh for the density of states, spin-polarised): 2.9 min (75 k-points) and 10 min (256 k-points) on 16 vCPUs (AMD EPYC)."]}}